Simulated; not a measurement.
{"material": "A free film of rutile (P4₂/mnm) TiO2 with (101) faces, 2 layers of cations thick, at its crystal's own lattice, bare", "series": ["A free film of rutile (P4₂/mnm) TiO2 with (101) faces, at its crystal's own lattice, bare. What changes is the thickness.", "A free film of a compound in the phase rutile (P4₂/mnm) with (101) faces, 2 layers of cations thick, at its crystal's own lattice, bare. What changes is the compound."], "method": "Plane-wave PAW DFT in VASP 6.6.1, with static nuclei and a 600 eV cutoff, on a neutral periodic film of Ti4O8 with 14 Å of vacuum and a dipole correction. It was cut from the crystal's r²SCAN+rVV10 structure (indexed on a cell of 4.584, 4.584 and 2.951 Å at 90.0°, 90.0° and 90.0°), with a face of 4.584 × 5.451 Å at 90.0°. Energies are on a 2×2 k-mesh that is shifted off Γ. Levels are on a 4×2 one with Γ, which can miss a band's edge, and so are HSE06's energies, as differences from r²SCAN+rVV10's. One-shot HSE06 is HSE06's energy and levels on r²SCAN+rVV10's orbitals, without self-consistency. There is no vibrational energy, substrate or electrode. The learned potential PET-MAD, with an electrostatic term of ours, relaxed 173 arrangements of a face on 1 cut between the layers of cations, with the inside held, and then 10 whole films. It also relaxed 4 starts made from the forms that like films take at another thickness or strain, in a smaller cell or in a like compound. With steps from PET-MAD, r²SCAN+rVV10 relaxed 4 structures, and this is the lowest that keeps the phase. The others ended +0.00, +0.00 and -0.44 eV from it. No larger cell was searched, and no other phase unless this film or a like one fell into it. Every atom was free, with no symmetry. The other functionals' values are single points on that structure and on its crystal's. By our own marks, a film keeps its phase if at most a twentieth of its middle layers' bonds break, as few are new, and as vectors they lie within 0.35 Å of the crystal's on average. A bond that moves by over 1.2 Å counts as broken.", "known_errors": ["r²SCAN+rVV10's bare surface energies, as means over Wulff shapes, against 17 measured on oxides, nearly all by calorimetry on powders: 28% off on average (our mark is 25%), and 7 are too large in size; the changes between them are 79% off (mark 50%), and 37 of 49 go the right way. This missed our marks. The measurements disagree too: monoclinic ZrO2 has 3.45 J/m² by its heat of solution (Radha et al., 2009), and 1.93 by that of adsorbing water (Drazin and Castro, 2015).", "r²SCAN+rVV10's shifts of the outer atoms, against 18 from diffraction on TiO2, Al2O3, MgO and ZnO: 64% off on average (our mark is 40%), and 12 are too large in size; 16 of 18 have the right sign. This missed our marks.", "The crystals' ionisation energies in HSE06, one-shot or self-consistent, against 9 from photoemission on oxides and GaN: 7% off on average (our mark is 10%), and 3 are too large in size; the changes between them are 71% off (mark 50%), and 24 of 27 go the right way. This missed our marks.", "A search with twice the effort, from another seed, found a lower form, by over 0.02 J/m², in 0 of 40 bare films that keep their phase. The largest gain was 0.00 J/m², or 0% of their mean surface energy.", "The records give the forms so found, but a film with no such start may have missed as much.", "In PBEsol, Quantum ESPRESSO's energies for each area differ from VASP's by 1.1% on average, in 82 of our bare films.", "On average over the 83 of our bare TiO2 films that had both, one-shot HSE06 differs from self-consistent HSE06 by 1.2% in the energy for each area, -0.04 eV (-0.4%) in the ionisation energy and +0.40 eV (+10.1%) in the gap.", "All these functionals put the anatase, brookite and α-PbO₂-type crystals under rutile, but calorimetry has the first two 27 and 7 meV per cation over it (Ranade et al., 2002), so comparisons of TiO2's phases are biased against rutile."], "doubts": ["Some of these results are doubtful; see the notes after them."], "thickness_at_the_crystal's_density_nm": 0.5, "r²SCAN+rVV10_phase": "Of the 12 bonds that its middle has as cut, it has broken 0, and it has made 0 new. As vectors they lie 0.35 Å from the crystal's. The coordination there is 4.2. So it keeps its phase. It is only metastable, as another film that was found lies 0.44 eV a cell (109 meV per cation) lower in r²SCAN+rVV10, at the same lattice. Of the 12 bonds that that one's middle has as cut, it has broken 8, and it has made 4 new. As vectors they lie 1.29 Å from the crystal's. The coordination there is 4.4. So it has left its phase, as it was cut.", "energies": {"about": "The film's energy over that of its crystal, for the area of its two faces, so it's their mean.", "surface_energy_J_per_m2": {"r²SCAN+rVV10": 1.306, "r²SCAN": 1.1, "PBEsol": 0.993, "LDA": 1.227, "one-shot HSE06": 0.958, "HSE06": 0.969, "spread_as_percent_of_the_main_value": 27}, "the_compound's_usual_phase": "rutile (P4₂/mnm)", "the_film's_energy_over_that_phase's_crystal_meV_per_cation": {"r²SCAN+rVV10": 1018.3, "r²SCAN": 857.6, "PBEsol": 774.4, "LDA": 956.8, "one-shot HSE06": 747.0, "HSE06": 755.5}}, "r²SCAN+rVV10_stress": {"about": "The film's stress beyond its crystal's, as the mean of its two faces. It's positive where a face would shrink, and x is along the cell's first axis.", "surface_stress_N_per_m": {"xx": 0.01, "yy": 0.03, "xy": -0.02}}, "levels_eV": {"the_top's_vacuum_over_the_bottom's": {"r²SCAN+rVV10": 0.0, "r²SCAN": 0.0, "PBEsol": 0.0, "LDA": 0.0, "HSE06": 0.0}, "about_the_edges": "Against the vacuum beside each face. The film's own edges are its last filled and first empty levels, wherever in the film they lie. The crystal's edges are those of the bulk, placed by the mean potential at the middle layers' cations, so they leave out surface states and confinement.", "the_film's_own_edges": {"r²SCAN+rVV10": {"top": {"ionisation_energy": 7.24, "electron_affinity": 4.38}, "bottom": {"ionisation_energy": 7.24, "electron_affinity": 4.38}, "gap": 2.86}, "one-shot HSE06": {"top": {"ionisation_energy": 7.96, "electron_affinity": 3.51}, "bottom": {"ionisation_energy": 7.96, "electron_affinity": 3.51}, "gap": 4.44}, "HSE06": {"top": {"ionisation_energy": 7.98, "electron_affinity": 3.92}, "bottom": {"ionisation_energy": 7.98, "electron_affinity": 3.93}, "gap": 4.05}}, "the_crystal's_edges": {"r²SCAN+rVV10": {"top": {"ionisation_energy": 6.54, "electron_affinity": 4.34}, "bottom": {"ionisation_energy": 6.55, "electron_affinity": 4.35}, "gap": 2.2}, "one-shot HSE06": {"top": {"ionisation_energy": 7.23, "electron_affinity": 3.42}, "bottom": {"ionisation_energy": 7.23, "electron_affinity": 3.42}, "gap": 3.81}, "HSE06": {"top": {"ionisation_energy": 7.2, "electron_affinity": 3.83}, "bottom": {"ionisation_energy": 7.2, "electron_affinity": 3.83}, "gap": 3.38}}}, "r²SCAN+rVV10_structure": {"about": "Coordinations are Hoppe's effective ones, with their weighted bond lengths. An anion's charge is Bader's, with its hydrogens'. A face's anions are those down to 1.2 Å under its outer layer of cations.", "space_group_within_0.05_A": "P2_1/c", "its_cut_leaves_two_like_faces": true, "the_crystal": {"coordination": 6.0, "bond_A": 1.954, "bader_charge_e": 2.37, "anions": ["4 O on 3 cations at 1.95 Å, -1.18 e"]}, "layers_of_cations_from_the_top": {"coordination": [4.2, 4.2], "bond_A": [1.861, 1.861], "bader_charge_e": [2.28, 2.28]}, "spacings_between_them_A": [2.246], "their_changes_from_the_crystal's_percent": [-9.5], "each_face's_anions_and_any_foreign_ones_inside": {"top": ["2 O on 2 cations at 1.82 Å, -1.08 e", "2 O on 3 cations at 2.00 Å, -1.20 e"], "bottom": ["2 O on 2 cations at 1.82 Å, -1.08 e", "2 O on 3 cations at 2.00 Å, -1.20 e"]}, "cell_A": [[4.584, 0.0, 0.0], [0.0, 5.451, 0.0], [0.0, 0.0, 17.9]], "fractional_positions": {"O": "0.2812 0.5395 0.6100; 0.2174 0.0395 0.6099; 0.7050 0.9667 0.5315; 0.7936 0.4668 0.5315; 0.2050 0.7520 0.4686; 0.2937 0.2520 0.4685; 0.7809 0.1791 0.3901; 0.7177 0.6791 0.3900", "Ti": "0.0636 0.7795 0.5628; 0.4351 0.2797 0.5627; 0.5635 0.9387 0.4373; 0.9349 0.4389 0.4373"}}, "notes_on_the_results": {"doubts": ["Any faces with which it leaves its phase are passed over, so its faces needn't be those that it has at other thicknesses.", "No barrier towards the lower film was calculated, so this one may only rest on a shoulder on the way there."]}, "run_times": ["a crystal's r²SCAN+rVV10 relaxation in VASP, with steps from PET-MAD, 2 runs (6 atoms): 218 to 370 s each on 8 vCPUs (AMD EPYC, Intel Xeon).", "a search of the faces with the learned potential PET-MAD, 2 runs (12 atoms): 78 to 90 s each on 16 vCPUs (AMD EPYC).", "a film's r²SCAN+rVV10 relaxation in VASP, with steps from PET-MAD, 5 runs (12 atoms): 255 to 518 s each on 8 vCPUs (AMD EPYC, Intel Xeon).", "relaxations with the learned potential PET-MAD (12 atoms): 21 s on 8 vCPUs (AMD EPYC).", "a film's single points in VASP, in r²SCAN+rVV10, r²SCAN, PBEsol and the LDA, with Bader's charges by critic2 (12 atoms): 317 s on 8 vCPUs (Intel Xeon).", "a film's one-shot HSE06 single point in VASP, after one in r²SCAN+rVV10 (12 atoms): 112 s on 16 vCPUs (AMD EPYC).", "a film's HSE06 single point in VASP, after one in r²SCAN+rVV10 (12 atoms): 626 s on 16 vCPUs (AMD EPYC).", "a crystal's single points in VASP, in r²SCAN+rVV10, r²SCAN, PBEsol and the LDA, with Bader's charges by critic2, 2 runs (6 atoms): 161 to 170 s each on 8 vCPUs (AMD EPYC).", "a crystal's one-shot HSE06 single point in VASP, after one in r²SCAN+rVV10, 2 runs (6 atoms): 209 to 351 s each on 8 vCPUs (AMD EPYC).", "a crystal's HSE06 single point in VASP, after one in r²SCAN+rVV10 (6 atoms): 2,402 s on 16 vCPUs (AMD EPYC).", "a crystal's HSE06 single point in VASP, after one in r²SCAN+rVV10 (6 atoms): 2,179 s on 32 vCPUs (AMD EPYC).", "a crystal's r²SCAN+rVV10 relaxation in VASP, with steps from PET-MAD, 2 runs (12 to 24 atoms): 394 to 976 s each on 16 vCPUs (AMD EPYC, Intel Xeon)."]}